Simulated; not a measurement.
{"series": "Hf0.5Zr0.5O2 with n Ba on cation sites and 2n Ta on cation sites, in a cell of 32 formula units, stress-free", "what_changes": "the number n", "about": "These values are gathered from the members' own records, and the series may have further members that aren't given here. A pair of members is compared in the methods that have both. The methods disagree on it if two put it in opposite orders, each by more than any stated margin, and it's otherwise too close to tell if one is within that margin. Signs are counted likewise. A percentage is null where the mean size is within the margin. Agreement between methods doesn't show that they're right.", "quantities": [{"quantity": "the monoclinic (P2₁/c) phase's energy over the polar phase's, in meV per formula unit", "methods_and_checks": ["DFT, from structures that the learned potential PET-MAD proposed. Each semilocal functional has its own relaxations, and any other method is a single point on those of r²SCAN+rVV10. The nearest checks against measurements follow, for r²SCAN+rVV10. The tetragonal phase's energy over the monoclinic's at 0 K, against the heats of that change in hot HfO2 and ZrO2: 28% too high on 2 values (mark 30%); the change is 98% off. This missed our marks. Whether the dopants with which one lab found a high remanent polarisation (Y, La, Sr, Ba, Nd, Sm and Er) favour polar over monoclinic HfO2, at 6.25%, more than those with a low one (Al, Ga, In, Mg, Co and Ni): 42 of 42 pairs go the right way. This met our marks. The order within either group wasn't tested. Which way HfO2's phases move with more Y, Sr, Ba, Mg or Ce, against experiment: 5 of 6 go the right way. This met our marks. The wrong one is Mg's."], "members": [{"member": "n = 0 (Hf16Zr16O64)", "r²SCAN+rVV10": -38.9, "r²SCAN": -55.7, "PBEsol": -56.4, "LDA": -44.2, "HSE06": -65.6}, {"member": "n = 1 (Zr15Hf14Ta2BaO64)", "r²SCAN+rVV10": -32.0, "r²SCAN": -46.9, "PBEsol": -48.3, "LDA": -37.1, "HSE06": -56.0}, {"member": "n = 2 (Hf13Zr13Ta4Ba2O64)", "note": "Its own record lists a doubt. The cell that is listed as the monoclinic phase is strongly distorted, and lies 28% of the way to the tetragonal phase.", "r²SCAN": -65.7, "PBEsol": -59.9, "LDA": -46.2, "HSE06": -83.6}]}, {"quantity": "the tetragonal (P4₂/nmc) phase's energy over the polar phase's, in meV per formula unit", "methods_and_checks": ["DFT, from structures that the learned potential PET-MAD proposed. Each semilocal functional has its own relaxations, and any other method is a single point on those of r²SCAN+rVV10. The nearest checks against measurements follow, for r²SCAN+rVV10. The tetragonal phase's energy over the monoclinic's at 0 K, against the heats of that change in hot HfO2 and ZrO2: 28% too high on 2 values (mark 30%); the change is 98% off. This missed our marks. Whether the dopants with which one lab found a high remanent polarisation (Y, La, Sr, Ba, Nd, Sm and Er) favour polar over monoclinic HfO2, at 6.25%, more than those with a low one (Al, Ga, In, Mg, Co and Ni): 42 of 42 pairs go the right way. This met our marks. The order within either group wasn't tested. Which way HfO2's phases move with more Y, Sr, Ba, Mg or Ce, against experiment: 5 of 6 go the right way. This met our marks. The wrong one is Mg's."], "members": [{"member": "n = 0 (Hf16Zr16O64)", "r²SCAN+rVV10": 53.9, "r²SCAN": 56.4, "PBEsol": 50.5, "LDA": 39.2, "HSE06": 54.2}, {"member": "n = 1 (Zr15Hf14Ta2BaO64)", "note": "Its own record lists a doubt. The cell that is listed as tetragonal is so only on average. It has distorted with the cell's own period, and only 52% of the Hf and Zr that could have eight bonds keep them. An undistorted tetragonal phase would lie higher.", "r²SCAN+rVV10": 34.9, "r²SCAN": 29.5, "PBEsol": 33.1, "LDA": 25.9, "HSE06": 28.5}, {"member": "n = 2 (Hf13Zr13Ta4Ba2O64)", "note": "No value, as the tetragonal phase distorted past our own limits for counting it as that phase."}], "agreement": {"margin": 2.0, "all methods": {"on_each_member's_sign": {"agree": 2, "disagree": 0}, "on_each_pair's_order": {"agree": 1, "disagree": 0}}, "r²SCAN against r²SCAN+rVV10": {"on_each_member's_sign": {"agree": 2, "disagree": 0}, "on_each_pair's_order": {"agree": 1, "disagree": 0}, "mean_difference": -1.45, "mean_absolute_difference_as_percent_of_the_mean_size": 8.9, "mean_absolute_difference_in_changes_between_members_as_percent_of_their_mean_size": 41.6}, "PBEsol against r²SCAN+rVV10": {"on_each_member's_sign": {"agree": 2, "disagree": 0}, "on_each_pair's_order": {"agree": 1, "disagree": 0}, "mean_difference": -2.6, "mean_absolute_difference_as_percent_of_the_mean_size": 5.9, "mean_absolute_difference_in_changes_between_members_as_percent_of_their_mean_size": 8.4}, "LDA against r²SCAN+rVV10": {"on_each_member's_sign": {"agree": 2, "disagree": 0}, "on_each_pair's_order": {"agree": 1, "disagree": 0}, "mean_difference": -11.8, "mean_absolute_difference_as_percent_of_the_mean_size": 26.7, "mean_absolute_difference_in_changes_between_members_as_percent_of_their_mean_size": 30.0}, "HSE06 against r²SCAN+rVV10": {"on_each_member's_sign": {"agree": 2, "disagree": 0}, "on_each_pair's_order": {"agree": 1, "disagree": 0}, "mean_difference": -3.05, "mean_absolute_difference_as_percent_of_the_mean_size": 7.5, "mean_absolute_difference_in_changes_between_members_as_percent_of_their_mean_size": 35.3}}}, {"quantity": "the polar phase's gap, in eV", "methods_and_checks": ["DFT, from structures that the learned potential PET-MAD proposed. Each semilocal functional has its own relaxations, and any other method is a single point on those of r²SCAN+rVV10. The gap counts a defect's level. The nearest checks against measurements follow. The HSE06 gap, against a film of Hf0.5Zr0.5O2: 6% too high on 1 value (mark 10%). This met our marks."], "members": [{"member": "n = 0 (Hf16Zr16O64)", "r²SCAN+rVV10": 4.58, "r²SCAN": 4.58, "PBEsol": 4.03, "LDA": 4.05, "HSE06": 5.72}, {"member": "n = 1 (Zr15Hf14Ta2BaO64)", "r²SCAN+rVV10": 3.85, "r²SCAN": 3.89, "PBEsol": 3.38, "LDA": 3.32, "HSE06": 4.97}, {"member": "n = 2 (Hf13Zr13Ta4Ba2O64)", "r²SCAN+rVV10": 3.53, "r²SCAN": 3.58, "PBEsol": 3.1, "LDA": 2.99, "HSE06": 4.6}], "agreement": {"margin": 0.03, "all methods": {"on_each_member's_sign": {"agree": 3, "disagree": 0}, "on_each_pair's_order": {"agree": 3, "disagree": 0}}, "r²SCAN against r²SCAN+rVV10": {"on_each_member's_sign": {"agree": 3, "disagree": 0}, "on_each_pair's_order": {"agree": 3, "disagree": 0}, "mean_difference": 0.03, "mean_absolute_difference_as_percent_of_the_mean_size": 0.8, "mean_absolute_difference_in_changes_between_members_as_percent_of_their_mean_size": 4.8}, "PBEsol against r²SCAN+rVV10": {"on_each_member's_sign": {"agree": 3, "disagree": 0}, "on_each_pair's_order": {"agree": 3, "disagree": 0}, "mean_difference": -0.483, "mean_absolute_difference_as_percent_of_the_mean_size": 12.1, "mean_absolute_difference_in_changes_between_members_as_percent_of_their_mean_size": 11.4}, "LDA against r²SCAN+rVV10": {"on_each_member's_sign": {"agree": 3, "disagree": 0}, "on_each_pair's_order": {"agree": 3, "disagree": 0}, "mean_difference": -0.533, "mean_absolute_difference_as_percent_of_the_mean_size": 13.4, "mean_absolute_difference_in_changes_between_members_as_percent_of_their_mean_size": 1.0}, "HSE06 against r²SCAN+rVV10": {"on_each_member's_sign": {"agree": 3, "disagree": 0}, "on_each_pair's_order": {"agree": 3, "disagree": 0}, "mean_difference": 1.11, "mean_absolute_difference_as_percent_of_the_mean_size": 27.8, "mean_absolute_difference_in_changes_between_members_as_percent_of_their_mean_size": 6.7}}}, {"quantity": "the barrier to uniform reversal by the tetragonal structure, in meV per formula unit", "methods_and_checks": ["DFT, from structures that the learned potential PET-MAD proposed. Each semilocal functional has its own relaxations, and any other method is a single point on those of r²SCAN+rVV10. A barrier is its top over the starting state, so it leaves out the larger climb from any lower structure on the way. Barriers have no measured values. The nearest checks against measurements follow, for r²SCAN+rVV10. The steepest slope of a uniform reversal's energy against its polarisation, on the route where it's least, against the coercive fields along c of (111) HfO2 films with Ce, Y or Zr: 7.7 times as large on 5 values (mark 50%). This missed our marks. Films switch by nuclei and moving walls."], "members": [{"member": "n = 0 (Hf16Zr16O64)", "r²SCAN+rVV10": 62.2, "r²SCAN": 61.1, "PBEsol": 59.2, "LDA": 56.9, "HSE06": 59.4}, {"member": "n = 1 (Zr15Hf14Ta2BaO64)", "note": "Its own record lists a doubt. In r²SCAN the band by the tetragonal structure turns sharply at its highest image, which thus wasn't climbing when the band ended. So that barrier is only that image's height, and may be no saddle's.", "r²SCAN+rVV10": 53.3, "r²SCAN": 52.5, "PBEsol": 50.5, "LDA": 49.5, "HSE06": 48.5}, {"member": "n = 2 (Hf13Zr13Ta4Ba2O64)", "r²SCAN": 36.7, "PBEsol": 37.3, "LDA": 40.9, "HSE06": 33.4}]}, {"quantity": "the barrier to uniform reversal across the cation planes, in meV per formula unit", "methods_and_checks": ["DFT, from structures that the learned potential PET-MAD proposed. Each semilocal functional has its own relaxations, and any other method is a single point on those of r²SCAN+rVV10. A barrier is its top over the starting state, so it leaves out the larger climb from any lower structure on the way. Barriers have no measured values. The nearest checks against measurements follow, for r²SCAN+rVV10. The steepest slope of a uniform reversal's energy against its polarisation, on the route where it's least, against the coercive fields along c of (111) HfO2 films with Ce, Y or Zr: 7.7 times as large on 5 values (mark 50%). This missed our marks. Films switch by nuclei and moving walls."], "members": [{"member": "n = 0 (Hf16Zr16O64)", "r²SCAN+rVV10": 148.2, "r²SCAN": 161.8, "PBEsol": 152.4, "LDA": 148.3, "HSE06": 181.5}, {"member": "n = 1 (Zr15Hf14Ta2BaO64)", "r²SCAN+rVV10": 130.5, "r²SCAN": 140.9, "PBEsol": 130.7, "LDA": 128.7, "HSE06": 158.0}, {"member": "n = 2 (Hf13Zr13Ta4Ba2O64)", "r²SCAN+rVV10": 88.6, "r²SCAN": 96.8, "PBEsol": 88.2, "LDA": 87.8, "HSE06": 108.5}], "agreement": {"margin": 2.0, "all methods": {"on_each_member's_sign": {"agree": 3, "disagree": 0}, "on_each_pair's_order": {"agree": 3, "disagree": 0}}, "r²SCAN against r²SCAN+rVV10": {"on_each_member's_sign": {"agree": 3, "disagree": 0}, "on_each_pair's_order": {"agree": 3, "disagree": 0}, "mean_difference": 10.7, "mean_absolute_difference_as_percent_of_the_mean_size": 8.8, "mean_absolute_difference_in_changes_between_members_as_percent_of_their_mean_size": 9.1}, "PBEsol against r²SCAN+rVV10": {"on_each_member's_sign": {"agree": 3, "disagree": 0}, "on_each_pair's_order": {"agree": 3, "disagree": 0}, "mean_difference": 1.33, "mean_absolute_difference_as_percent_of_the_mean_size": 1.3, "mean_absolute_difference_in_changes_between_members_as_percent_of_their_mean_size": 7.7}, "LDA against r²SCAN+rVV10": {"on_each_member's_sign": {"agree": 3, "disagree": 0}, "on_each_pair's_order": {"agree": 3, "disagree": 0}, "mean_difference": -0.833, "mean_absolute_difference_as_percent_of_the_mean_size": 0.7, "mean_absolute_difference_in_changes_between_members_as_percent_of_their_mean_size": 3.2}, "HSE06 against r²SCAN+rVV10": {"on_each_member's_sign": {"agree": 3, "disagree": 0}, "on_each_pair's_order": {"agree": 3, "disagree": 0}, "mean_difference": 26.9, "mean_absolute_difference_as_percent_of_the_mean_size": 22.0, "mean_absolute_difference_in_changes_between_members_as_percent_of_their_mean_size": 22.5}}}, {"quantity": "the barrier on the lowest free path found, in meV per formula unit", "methods_and_checks": ["DFT, from structures that the learned potential PET-MAD proposed. Each semilocal functional has its own relaxations, and any other method is a single point on those of r²SCAN+rVV10. A barrier is its top over the starting state, so it leaves out the larger climb from any lower structure on the way. On a free path the rows of atoms needn't reverse in step, so its barrier depends on the cell's size. The main method is r²SCAN+rVV10. The other methods have only the saddle that is highest in the main one. Barriers have no measured values. The nearest checks against measurements follow, for r²SCAN+rVV10. The steepest slope of a uniform reversal's energy against its polarisation, on the route where it's least, against the coercive fields along c of (111) HfO2 films with Ce, Y or Zr: 7.7 times as large on 5 values (mark 50%). This missed our marks. Films switch by nuclei and moving walls."], "members": [{"member": "n = 0 (Hf16Zr16O64)", "r²SCAN+rVV10": 56.8, "r²SCAN": 61.4, "PBEsol": 56.3, "LDA": 55.9}, {"member": "n = 1 (Zr15Hf14Ta2BaO64)", "note": "Its own record lists a doubt. r²SCAN+rVV10 found no saddle near the free path's top, which was only relaxed across PET-MAD's path, and wasn't relaxed in other functionals. The free path's top lies at 1.40 eV a cell in PET-MAD and 1.13 in r²SCAN+rVV10, where an atom has moved 0.67 Å from the path. So the search is a poor guide here, and it wasn't tested that this saddle still joins the two states.", "r²SCAN+rVV10": 35.3, "HSE06": 32.8}, {"member": "n = 2 (Hf13Zr13Ta4Ba2O64)", "note": "Its own record lists a doubt. In LDA no saddle was found near the free path's top, so it has no value there. On the free path HSE06 has only a point at the r²SCAN+rVV10 top, and is much lower there. Its own top may lie elsewhere on that path and be higher. The free path's top lies at 0.21 eV a cell in PET-MAD and 0.56 in r²SCAN+rVV10, where an atom has moved 0.32 Å from the path. So the search is a poor guide here, and it wasn't tested that this saddle still joins the two states.", "r²SCAN+rVV10": 17.4, "r²SCAN": 6.5, "PBEsol": 17.8, "HSE06": 3.5}]}, {"quantity": "the polarisation that reverses by the tetragonal structure, in μC/cm²", "methods_and_checks": ["DFT, from structures that the learned potential PET-MAD proposed. Each semilocal functional has its own relaxations, and any other method is a single point on those of r²SCAN+rVV10. The nearest checks against measurements follow, for r²SCAN+rVV10. The polarisation by the tetragonal route, against spontaneous ones inferred from Y-doped HfO2 films: 12% off on 3 values (mark 20%). This met our marks. That polarisation, against √3 times the remanent one of (111) HfO2 films with Ce, Y or Zr: 2.1 times as large on 5 values (mark 20%); the changes are 46% off; 2 of 2 go the right way. This missed our marks. A remanent value counts only the part of a film that is polar and switches."], "members": [{"member": "n = 0 (Hf16Zr16O64)", "r²SCAN+rVV10": 53.8, "r²SCAN": 52.0, "PBEsol": 54.5, "LDA": 56.7}, {"member": "n = 1 (Zr15Hf14Ta2BaO64)", "r²SCAN+rVV10": 54.0, "r²SCAN": 51.6, "PBEsol": 54.4, "LDA": 57.0}, {"member": "n = 2 (Hf13Zr13Ta4Ba2O64)", "r²SCAN+rVV10": 53.2, "r²SCAN": 48.0, "PBEsol": 53.2, "LDA": 56.6}], "agreement": {"margin": 0.3, "all methods": {"on_each_member's_sign": {"agree": 3, "disagree": 0}, "on_each_pair's_order": {"agree": 1, "disagree": 0, "too_close_to_tell": 2}}, "r²SCAN against r²SCAN+rVV10": {"on_each_member's_sign": {"agree": 3, "disagree": 0}, "on_each_pair's_order": {"agree": 2, "disagree": 0, "too_close_to_tell": 1}, "mean_difference": -3.13, "mean_absolute_difference_as_percent_of_the_mean_size": 5.8, "mean_absolute_difference_in_changes_between_members_as_percent_of_their_mean_size": 425.0}, "PBEsol against r²SCAN+rVV10": {"on_each_member's_sign": {"agree": 3, "disagree": 0}, "on_each_pair's_order": {"agree": 2, "disagree": 0, "too_close_to_tell": 1}, "mean_difference": 0.367, "mean_absolute_difference_as_percent_of_the_mean_size": 0.7, "mean_absolute_difference_in_changes_between_members_as_percent_of_their_mean_size": 87.5}, "LDA against r²SCAN+rVV10": {"on_each_member's_sign": {"agree": 3, "disagree": 0}, "on_each_pair's_order": {"agree": 1, "disagree": 0, "too_close_to_tell": 2}, "mean_difference": 3.1, "mean_absolute_difference_as_percent_of_the_mean_size": 5.8, "mean_absolute_difference_in_changes_between_members_as_percent_of_their_mean_size": 62.5}}}, {"quantity": "the polarisation that reverses across the cation planes, in μC/cm²", "methods_and_checks": ["DFT, from structures that the learned potential PET-MAD proposed. Each semilocal functional has its own relaxations, and any other method is a single point on those of r²SCAN+rVV10. The nearest checks against measurements follow, for r²SCAN+rVV10. The polarisation by the tetragonal route, against spontaneous ones inferred from Y-doped HfO2 films: 12% off on 3 values (mark 20%). This met our marks. That polarisation, against √3 times the remanent one of (111) HfO2 films with Ce, Y or Zr: 2.1 times as large on 5 values (mark 20%); the changes are 46% off; 2 of 2 go the right way. This missed our marks. A remanent value counts only the part of a film that is polar and switches."], "members": [{"member": "n = 0 (Hf16Zr16O64)", "r²SCAN+rVV10": 67.3, "r²SCAN": 68.5, "PBEsol": 67.0, "LDA": 66.7}, {"member": "n = 1 (Zr15Hf14Ta2BaO64)", "r²SCAN+rVV10": 66.5, "r²SCAN": 68.2, "PBEsol": 66.5, "LDA": 65.9}, {"member": "n = 2 (Hf13Zr13Ta4Ba2O64)", "r²SCAN+rVV10": 63.7, "r²SCAN": 66.4, "PBEsol": 64.0, "LDA": 62.8}], "agreement": {"margin": 0.3, "all methods": {"on_each_member's_sign": {"agree": 3, "disagree": 0}, "on_each_pair's_order": {"agree": 2, "disagree": 0, "too_close_to_tell": 1}}, "r²SCAN against r²SCAN+rVV10": {"on_each_member's_sign": {"agree": 3, "disagree": 0}, "on_each_pair's_order": {"agree": 2, "disagree": 0, "too_close_to_tell": 1}, "mean_difference": 1.87, "mean_absolute_difference_as_percent_of_the_mean_size": 2.8, "mean_absolute_difference_in_changes_between_members_as_percent_of_their_mean_size": 41.7}, "PBEsol against r²SCAN+rVV10": {"on_each_member's_sign": {"agree": 3, "disagree": 0}, "on_each_pair's_order": {"agree": 3, "disagree": 0}, "mean_difference": 0.0, "mean_absolute_difference_as_percent_of_the_mean_size": 0.3, "mean_absolute_difference_in_changes_between_members_as_percent_of_their_mean_size": 16.7}, "LDA against r²SCAN+rVV10": {"on_each_member's_sign": {"agree": 3, "disagree": 0}, "on_each_pair's_order": {"agree": 3, "disagree": 0}, "mean_difference": -0.7, "mean_absolute_difference_as_percent_of_the_mean_size": 1.1, "mean_absolute_difference_in_changes_between_members_as_percent_of_their_mean_size": 8.3}}}]}